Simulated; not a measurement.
{"formula": "LaCu3Fe4O12", "space_group": "Im-3", "property": "surface energy and band edges", "of": {"face": "(1 0 0)", "termination": "half a plane of Fe, with 2 O at 0.47 Å beneath it as cut"}, "method": {"name": "r²SCAN+U (U = 2.5 eV on Fe) on a slab, with HSE06 for the band edges that are marked so", "program": "dft", "known_error": "Magnets with a gap are untested, and on ten faces of other crystals ionisation energies were on average 0.8 eV too low in r²SCAN and 0.4 eV off in HSE06, and up to 1.7 and 1.1 too low. No slab in those tests had a U."}, "notes": ["The slab was started in the crystal's magnetic order, and no other was tried at the face.", "The band edges are the crystal's own, and leave out the face's states in the gap.", "The moments are sizes, for each element's outermost atoms, however deep those lie. Each is within a sphere whose radius is about 0.4 of its atom's shortest bond, so a change in that bond at the face changes the value by that alone.", "The cut leaves half of one plane on each side, and a face that ends in a whole plane can have very different values.", "The cut breaks 21.8 Fe–O (2.01 Å) and 7.3 La–O (2.64 Å) bonds per nm², for the two new faces together.", "With a U, the d or f electrons at a face may have several states, and no other was sought.", "The slab is bare and stoichiometric. A learned potential (PET-OMat) chose its cut and starting positions, from which r²SCAN+U relaxed it, with its middle held. A reconstruction may have been missed.", "The remaining notes are on the crystal's structure and ground state.", "The measured crystal that matches it was made under high pressure, and may be only metastable at normal pressure.", "In our tests on oxides, the gap in r²SCAN with a U missed measured ones by 0.5 eV on average, and was about as often too wide as too narrow.", "r²SCAN+U can choose the wrong magnetic order, or give one to a crystal that really has none."], "caution": "Some of these results are doubtful; see the notes after them.", "values": {"surface_energy_J_per_m2": 1.94, "ionisation_energy_eV": 6.52, "electron_affinity_eV": 5.48, "ionisation_energy_hse06_eV": 7.25, "electron_affinity_hse06_eV": 5.12, "gap_at_face_eV": 0.36, "filled_surface_states_above_valence_top_eV": 0.26, "empty_surface_states_below_conduction_bottom_eV": 0.42, "tensile_surface_stress_averaged_over_directions_N_per_m": 0.0, "outer_atoms_move_out_from_slab_middle_A": {"Fe": {"least": -0.98, "greatest": -0.1}}, "moment_within_spheres_of_topmost_atoms_μB": {"Fe": 3.56}, "their_moment_within_spheres_in_the_crystal_μB": {"Fe": 3.92}}, "structure": {"cell": {"a": 7.425}, "sites": [["La", "2a", 0, 0, 0], ["Cu", "6b", 0, 0.5, 0.5], ["Fe", "8c", 0.25, 0.25, 0.25], ["O", "24g", 0, 0.1673, 0.313]], "relaxed_in": "r²SCAN+U (U = 2.5 eV on Fe)", "starting_structure": "a measured one from the Crystallography Open Database", "slab": {"atoms": 120, "thickness_A": 22.3, "surface_cell": {"a": 7.42, "b": 7.42, "gamma": 90.0}}}, "ground_state": {"method": "r²SCAN+U", "program": "dft", "energy_above_hull_meV_per_atom": 0, "magnetic_order": "antiferromagnetic"}, "notes_on_the_results": {"notes": ["Relaxing forms new Cu–O bonds of 1.81 Å.", "It moves O atoms by up to 2.2 Å, so the values are of a face that has rearranged, and may no longer end as it was cut.", "Another cut of this face, which the learned potential puts about as low or lower, wasn't calculated to the end or failed a check."]}, "run_times": {"this_property": ["The learned potential PET-OMat, first guess at the structure, which DFT may not use (40 atoms): 10 s on 4 vCPUs (AMD EPYC).", "The learned potential PET-OMat, screening and relaxations of candidate slabs, 5 runs: from 10 s (at most 96 atoms) to 4.6 min (at most 96 atoms, 1 face) on 16 vCPUs (AMD EPYC), summing to 15 min.", "r²SCAN+U single point, 15 runs (spin-polarised): from 38 s (40 atoms, 80 k-points) to 29 min (120 atoms, 64 k-points, cell with vacuum) on 16 vCPUs, summing to 1.7 h.", "r²SCAN+U single point, 3 runs (40 atoms, spin-polarised): from 61 s (36 k-points) to 85 s (32 k-points) on 4 vCPUs (AMD EPYC), summing to 3.5 min.", "r²SCAN+U single point, 4 runs (30 k-points, spin-polarised, cell with vacuum): from 17 min (160 atoms) to 74 min (240 atoms) on 32 vCPUs, summing to 2.6 h.", "r²SCAN+U relaxation in a fixed cell, 7 runs (spin-polarised, cell with vacuum): from 2.1 min (80 atoms, 9 k-points, 7 steps) to 24 min (160 atoms, 4 k-points, 15 steps) on 16 vCPUs (AMD EPYC), summing to 61 min.", "r²SCAN+U relaxation in a fixed cell, 4 runs (12 k-points, spin-polarised, cell with vacuum): from 8.0 min (160 atoms, 7 steps) to 38 min (240 atoms, 8 steps) on 32 vCPUs, summing to 1.7 h.", "r²SCAN+U single point with band energies, 2 runs (120 atoms, spin-polarised, cell with vacuum): 9.4 min (16 k-points, bands at 20 k-points) and 16 min (48 k-points, bands at 14 k-points) on 16 vCPUs (AMD EPYC).", "r²SCAN+U single point with band energies (40 atoms, 3×3×3 k-mesh, bands at 1 k-point, spin-polarised): 30 s on 4 vCPUs (AMD EPYC).", "r²SCAN+U single point with band energies, 2 runs (240 atoms, 30 k-points, bands at 14 k-points, spin-polarised, cell with vacuum): 52 to 69 min each on 32 vCPUs (Intel Xeon).", "HSE06 single point with band energies (40 atoms, 3×3×3 k-mesh, bands at 2 k-points, spin-polarised): 44 s on 32 vCPUs (AMD EPYC).", "HSE06 single point, 2 runs (80 atoms, spin-polarised, cell with vacuum): 16 min (6 k-points) and 20 min (9 k-points) on 16 vCPUs (AMD EPYC).", "Together these used 266 vCPU-hours.", "These runs were for 5 cuts of its faces together."]}}